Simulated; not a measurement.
{"material": "amorphous Sb₃₆Ge₃₁Se₃₃", "nominal_atomic_percent": {"Ge": 31.0, "Sb": 36.0, "Se": 33.0}, "how_its_cells_were_made": "A learned potential (a NEP) cooled 6 melts of about 100 atoms (starting temperature 1200 K) at 0.7 K/ps, under 0.3 GPa, and another, PET-MAD, annealed them. VASP, in r²SCAN+rVV10 without spin, then relaxed each glass's atoms and volume at 0 K. The melts were cooled under a load, which was chosen to bring six trial glasses near their measured densities. So fast a quench leaves more disorder than a real glass has, and the composition may really crystallise or unmix.", "cells": 6, "density": {"method": "The volume that VASP's r²SCAN+rVV10 gave after the learned potential's quench.", "known_error": "It was about 4% under the measured density in 32 chalcogenide glasses and films.", "g_per_cm3": 5.35}, "thermal_conductivity": {"method": "Calculated by the harmonic theory of Allen and Feldman, in r²SCAN+rVV10 without spin, by our plane-wave PAW DFT code. That relaxed each cell's atoms again at its volume, to 0.003 eV/Å, and found its force constants by perturbation theory, at 300 eV and Γ. They were interpolated to 4×4×4 wavevectors. The long-ranged forces of the Born charges are left out in every cell, where the filled and empty levels at that k-point, which may be a defect's, lie within 0.5 eV, and the levels there are smeared by 0.05 eV. A mode's diffusivity sums its couplings to the others by the heat flux, and we gave that sum's delta function a Gaussian's standard deviation of 0.37 to 0.39 meV, which is four spacings of the lower half of the modes. The modes have Bose–Einstein statistics, and the structure is frozen at every temperature. Anharmonicity, the long free paths of sound waves, any electrons' heat and a film's interfaces are left out.", "known_error": "It usually reads low, and it failed its check on changes. For about 35 chalcogenide glasses and films at room temperature, it gave a median of about 0.75 of the measured value, and 0.6 to 1.15 for eight in ten. Most bulk selenides read about 0.7, as did Ge₂Sb₂Te₅, the best-measured film, while one laboratory's films and two Te-rich glasses mostly read high. It followed the changes among bulk Ge–Ga–Se glasses, but among like tellurides it did worse than assuming none. Other temperatures are unchecked, and many such glasses soften or crystallise below 600 K.", "numerical_tests": "In tests on about ten chalcogenide cells, another k-point moved the value at 300 K by up to 4%, and the recommended 500 eV by about 1% at most. Leaving out the Born charges' forces lowered it by 2 to 6%. VASP's force constants, with our own sum, gave 7% more in one cell. Twice the atoms moved GeSe₂'s by −1 ± 3%.", "cautions": ["Some of these results are doubtful; see the notes after them."], "at_300_k_w_per_m_k": 0.173, "its_standard_error_over_the_cells": 0.002, "by_cell_at_300_k_w_per_m_k": {"1": 0.171, "2": 0.177, "3": 0.163, "4": 0.177, "5": 0.173, "6": 0.177}, "thermal_diffusivity_at_300_k_mm2_per_s": 0.125, "by_temperature_w_per_m_k": {"100 K": 0.159, "150 K": 0.167, "200 K": 0.171, "250 K": 0.172, "300 K": 0.173, "400 K": 0.174, "500 K": 0.174, "600 K": 0.175}, "notes_on_the_results": {"cautions": ["In cell 5, some interpolated modes away from Γ are imaginary, and are left out."]}}, "minimum_thermal_conductivity": {"method": "Cahill and Pohl's formula, for comparison, with the speeds of sound from Voigt's averages of VASP's r²SCAN+rVV10 elastic constants. For those a learned potential proposed how the ions follow a strain.", "known_error": "It reads high. For about 35 chalcogenides, the value at 300 K was a median 1.3 times the measured one, and 1.1 to 2.1 for eight in ten. Such cells' Young's moduli average about 14% under the measured ones, so the speeds are probably a little low.", "longitudinal_and_transverse_speeds_km_per_s": [2.73, 1.53], "at_300_k_w_per_m_k": 0.34, "at_high_temperature_w_per_m_k": 0.34}, "thermodynamics": {"method": "Our harmonic sums over the same r²SCAN+rVV10 modes of our DFT code, at constant volume.", "known_error": "They weren't checked against measurements. They leave out anharmonicity, expansion, the glass transition and the configurational entropy.", "heat_capacity_j_per_g_k": {"100 K": 0.199, "150 K": 0.232, "200 K": 0.247, "250 K": 0.254, "300 K": 0.259, "400 K": 0.264, "500 K": 0.266, "600 K": 0.267}, "vibrational_entropy_at_300_k_j_per_k_and_mole_of_atoms": 42.5, "zero_point_energy_mev_per_atom": 24.0}, "vibrations": {"method": "Our sums over the same harmonic r²SCAN+rVV10 modes and Allen–Feldman diffusivities of our DFT code, with the cells pooled. A participation ratio is 1 where all atoms share a mode's energy equally.", "known_error": "They weren't checked against measurements. In four cells of various glasses, VASP's wavenumbers agreed within about 5 cm⁻¹ (root mean square). So small a cell describes the lowest band poorly, and overstates a localised mode's participation ratio.", "columns": ["per cent of the modes", "their mean diffusivity in mm²/s", "per cent of the conductivity at 300 K", "their mean participation ratio at Γ"], "by_wavenumber_per_cm": {"0 to 20": [1.6, 0.669, 8.8, 0.27], "20 to 40": [7.6, 0.331, 21.1, 0.46], "40 to 60": [12.1, 0.246, 24.7, 0.5], "60 to 80": [13.1, 0.183, 19.8, 0.49], "80 to 100": [10.7, 0.132, 11.6, 0.42], "100 to 120": [6.6, 0.082, 4.4, 0.31], "120 to 140": [5.5, 0.053, 2.4, 0.23], "140 to 160": [7.6, 0.039, 2.4, 0.19], "160 to 180": [6.7, 0.029, 1.5, 0.16], "180 to 200": [6.6, 0.023, 1.2, 0.13], "200 to 220": [6.7, 0.019, 1.0, 0.12], "220 to 240": [5.7, 0.015, 0.7, 0.09], "240 to 260": [5.1, 0.011, 0.4, 0.09], "260 to 280": [2.9, 0.006, 0.1, 0.06], "280 to 300": [1.4, 0.003, 0.0, 0.04], "300 to 320": [0.1, 0.0, 0.0, 0.03]}}, "run_times": ["r²SCAN+rVV10 relaxation, perturbation theory and Allen–Feldman sums in our DFT code, 6 runs (100 atoms): 850 to 1,015 s each on 16 vCPUs (AMD EPYC)."]}